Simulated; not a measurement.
{"formula": "CaIF", "space_group": "P4/nmm", "property": "refractive index and optical absorption", "method": {"name": "r²SCAN with spin–orbit coupling, by independent particles, with the shift that would give HSE06's gap without the coupling, and without excitons, local fields or phonons", "program": "dft", "known_error": "In our tests it missed 15 measured gaps of compounds of Tl, Pb or Bi by 0.4 eV on average, mostly too low, and eight refractive indices were 4% too high."}, "notes": ["Each transition is smeared by 0.1 eV, which limits how well an onset is placed.", "Local fields would lower the index and the absorption most for light polarised perpendicular to its layers. In our tests on four layered semiconductors, that index less the one within the layers was 0.2 to 0.6 too high, so a large birefringence may be half the real one, and a small one many times too small or of the wrong sign.", "The onsets rest on HSE06's gap, which is too narrow in such halides, and leave out excitons, which lower a real edge and so take back part of that error. In our tests on five, that gap lay from 1.5 eV under the measured edge of absorption to 0.3 above it.", "The remaining notes are on the crystal's structure and ground state.", "The gap of a halide in r²SCAN+rVV10 is typically 25 to 35% too narrow, by our tests.", "With spin–orbit coupling a gap in r²SCAN+rVV10 is usually too narrow, so it needn't be nearer the real one than the gap without."], "structure": {"origin_choice": 2, "cell": {"a": 3.989, "c": 8.998}, "sites": [["Ca", "2c", 0.25, 0.25, 0.139], ["I", "2c", 0.25, 0.25, 0.6789], ["F", "2a", 0.75, 0.25, 0]], "relaxed_in": "r²SCAN+rVV10", "starting_structure": "a calculated one, made by putting other elements into a structure from the Materials Project or the Crystallography Open Database and relaxing it with the learned potential PET-OMat"}, "values": {"refractive_index_at_long_wavelengths": 1.91, "electronic_permittivity": 3.63, "refractive_index_at_589_nm": 1.95, "refractive_index_at_589_nm_by_polarisation": {"across c": 1.99, "along c": 1.88}, "birefringence_at_long_wavelengths": 0.092, "birefringence_at_589_nm": 0.105, "abbe_number": 28, "onset_of_direct_absorption_at_1_per_μm_eV": 5.18, "onset_above_band_gap_eV": 0.16, "onset_of_direct_absorption_at_10_per_μm_eV": 5.6, "direct_absorption_at_589_nm_per_μm": 0, "efficiency_of_an_ideal_solar_cell_0.5_μm_thick_by_direct_absorption_percent": 0.0}, "ground_state": {"method": "r²SCAN+rVV10", "program": "dft", "energy_above_hull_meV_per_atom": 0, "magnetic_order": "none"}, "notes_on_the_results": {"notes": ["Every transition is moved up by 0.60 eV, which without the coupling would make the least direct gap 5.36 eV, as in HSE06. The coupling narrows r²SCAN's least direct gap by 0.33 eV, to 4.43 eV, which the shift makes 5.03 eV. It narrows r²SCAN's band gap by 0.24 eV, and the same change turns the 5.26 eV in HSE06 into 5.02 eV.", "Some polarisation reaches 1 per μm at 5.14 eV, and at 5.71 eV all of them do, a spread of 0.57 eV. By axis, it is first reached at 5.14 eV across c and 5.71 eV along c.", "Up to 12 eV, the mean ε₂, smoothed by 0.1 eV, has peaks of 5.6 at 6.2 eV, 7.0 at 7.4 eV, 3.8 at 9.6 eV and 3.7 at 11.5 eV.", "Without the coupling, by the same functional and shift, absorption would reach 1 per μm at 5.43 eV, which is 0.17 eV above its band gap of 5.26 eV; the spread between polarisations would be 0.56 eV; the index at 589 nm would be 1.95; the Abbe number would be 28.7; a film's efficiency would be 0.0%."]}, "run_times": {"this_property": ["r²SCAN single point, 2 runs (6 atoms): 3 s (64 k-points) and 5 s (294 k-points) on 4 vCPUs (AMD EPYC).", "r²SCAN single point with band energies, 2 runs (6 atoms, 64 k-points): 3 s (bands at 10 k-points) and 4 s (bands at 64 k-points) on 4 vCPUs (AMD EPYC).", "HSE06 single point with band energies (6 atoms, 75 k-points, bands at 6 k-points): 25 s on 16 vCPUs (Intel Xeon).", "r²SCAN+SOC single point with band energies (6 atoms, 64 k-points, with a search for the band edges over many further k-points): 6 s on 16 vCPUs (AMD EPYC).", "r²SCAN+SOC single point with independent-particle optics (6 atoms, 128 k-points, 16,000-point k-mesh for the optics, 142 bands): 5.2 min on 16 vCPUs (AMD EPYC).", "r²SCAN single point with independent-particle optics (6 atoms, 128 k-points, 16,000-point k-mesh for the optics, 71 bands): 28 s on 16 vCPUs (AMD EPYC).", "r²SCAN single point with independent-particle optics (6 atoms, 128 k-points, 71 bands, k·p interpolation between the k-points): 31 s on 4 vCPUs (AMD EPYC).", "Together these used 1.7 vCPU-hours."]}}